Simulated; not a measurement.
{"material": "Fm-3m LaSe(100) on Fm-3m LaSb(100)", "family": "joints between two conductors", "design": {"substrate": "LaSb", "film": "LaSe", "fit": 1}, "method": "One abrupt interface between two stoichiometric slabs in vacuum, at 0 K, with the film strained to the substrate. Indices are on the axes of each space group's standard setting. Each crystal was relaxed beforehand in r²SCAN+rVV10 in VASP. The learned potential PET-MAD ranked its faces and endings, and with D3 chose the arrangement, and but for magnetic metals and some other magnets set the film's thinning and inner displacements and each slab's far face, which DFT holds as they are. r²SCAN+rVV10 in our DFT code (PAW, 480 eV, dipole correction) relaxed up to 6 Å on each side of the interface, and the same atoms of each slab alone, for up to three pairs of endings. The values are those of the pair with the highest work of separation less the cost of its two cuts, which is the potential's less what the bare slabs gain in DFT.", "check_against_measurements": {"summary": "The works were compared with published values for 30 pairs. The 6 pairs of solid elements, whose values rest on estimated surface energies, were 0.27 J/m² off (root mean square), but the 24 of a metal on a carbide, nitride or boride, mostly measured as liquid drops and then raised by 28% (the median by which the solid metals' calculated surface energies exceed their liquids' measured surface tensions), were 1.3 J/m² too high on average, and their differences hardly beat predicting none (1.15 against 1.26 J/m²). The work functions of 41 faces, nearly all of elements, were 0.31 eV off, and 0.11 eV too low on average. Works between other compounds, and the distance, are unchecked. About a fifth of the library was added after this comparison: most of its magnets, ordered alloys and semimetals, every crystal of over 24 atoms, and those with Pr, Nd or a noble gas.", "properties": {"work of separation": {"bar": "missed, with an error in a change of 1.18 J/m², against a bar of 0.45 and 1.44 for predicting no change", "least_change_taken_as_resolved": "1.45 J/m²"}, "contact potential": {"bar": "missed, with an error in a change of 0.41 eV, against a bar of 0.30 and 0.82 for predicting no change", "least_change_taken_as_resolved": "0.45 eV"}}}, "warnings": ["Nothing tests how far the two crystals would react in time, or whether this interface could be grown. Other faces, endings or oxygen contents can give very different values."], "caution": "Some of these results are doubtful; see the notes after them.", "substrate": {"formula": "LaSb", "space_group": "Fm-3m", "lattice_lengths_A": [6.539, 6.539, 6.539], "face": "(100)", "cells_in_the_ending": 1, "outer_planes_before_relaxing": "LaSb, LaSb at 3.3 Å", "on_the_relaxed_bare_face": "each element's outermost atom lies at a depth of 0.0 Å for Sb and 0.1 Å for La", "bare_work_function_eV": 3.89}, "film": {"formula": "LaSe", "space_group": "Fm-3m", "lattice_lengths_A": [6.083, 6.083, 6.083], "face": "(100)", "cells_in_the_ending": 1, "outer_planes_before_relaxing": "LaSe, LaSe at 3.0 Å", "on_the_relaxed_bare_face": "each element's outermost atom lies at a depth of 0.0 Å for Se and 0.4 Å for La", "note": "The lattice lengths are the unstrained crystal's, and the bare levels the strained film's.", "bare_work_function_eV": 2.47}, "fit": "5 cells of LaSe(100) on 4 of LaSb(100), with [031] along [011], in 85.5 Å² and 72 atoms; the film is strained by −3.9% and −3.9% in the plane and +0.8% along its normal", "values": {"work_of_separation_J_per_m2": 0.8, "shortest_distance_across_A": 3.23, "contact_potential_eV": -1.42}, "standard_errors": {"contact_potential_eV": 0.1}, "definitions": {"work_of_separation_J_per_m2": "The energy to part the interface into two relaxed slabs, with the film still strained.", "shortest_distance_across_A": "The shortest distance between an atom of the substrate and one of the film.", "contact_potential_eV": "The film's work function less the substrate's, on the bare faces that join.", "standard_errors": "Rough allowances for tied endings, a field in a slab, charge in r²SCAN's bands or a semimetal's gap on the k-mesh. They aren't statistical, and leave out the method's own error."}, "search": ["the learned potential PET-MAD, with D3's dispersion, relaxed 32 placings, and has a work of separation of 0.83 J/m² for this one", "LaSb ends, before relaxing and in one cell of its face, in LaSb, LaSb at 3.3 Å", "LaSe ends, before relaxing and in one cell of its face, in LaSe, LaSe at 3.0 Å"], "other_endings": [], "bonding": "shortest distance across 3.23 Å (La–Sb, the film's atom first); contacts within 1.17 times their covalent radii and 0.7 Å of both atoms' shortest: La–Sb 5.8 per nm² at 3.23–3.64 Å, Se–La 4.7 per nm² at 3.63–3.66 Å, La–La 4.7 per nm² at 3.75–3.76 Å", "structure": {"cell_A": [[9.247, 0.0, 0.0], [0.0, 9.247, 0.0], [0.0, 0.0, 35.84]], "symbols": "La Sb La Sb La Sb La Sb La Sb La Sb La Sb La Sb La Sb La Sb La Sb La Sb La Sb La Sb La Sb La Sb La Se La Se La Se La Se La Se La Se La Se La Se La Se La Se La Se La Se La Se La Se La Se La Se La Se La Se La Se La Se", "substrate_atoms": 32, "positions_from_the_learned_potential_A": [[2.31, 2.33, 6.8], [9.24, 0.01, 6.64], [0.0, 0.01, 9.93], [2.31, 2.32, 9.96], [2.32, 2.31, 13.15], [9.24, 9.24, 13.18], [0.1, 9.2, 16.26], [2.32, 2.31, 16.43], [2.31, 6.95, 6.8], [9.24, 4.64, 6.64], [0.0, 4.64, 9.93], [2.31, 6.95, 9.96], [2.32, 6.94, 13.2], [9.24, 4.63, 13.18], [9.22, 4.54, 16.26], [2.32, 6.92, 16.64], [6.94, 2.33, 6.8], [4.62, 0.01, 6.64], [4.63, 0.01, 9.93], [6.93, 2.32, 9.96], [6.94, 2.31, 13.2], [4.63, 9.25, 13.18], [4.68, 0.08, 16.27], [6.95, 2.31, 16.64], [6.94, 6.95, 6.8], [4.62, 4.64, 6.64], [4.63, 4.64, 9.93], [6.93, 6.95, 9.96], [6.94, 6.94, 13.21], [4.63, 4.63, 13.18], [4.56, 4.65, 16.27], [6.94, 6.94, 16.82], [3.25, 5.06, 28.85], [4.17, 7.83, 29.2], [4.17, 7.83, 25.98], [3.25, 5.06, 25.92], [3.26, 5.04, 22.92], [4.15, 7.82, 22.79], [4.14, 7.72, 19.61], [3.32, 4.98, 19.85], [5.1, 1.36, 28.85], [6.02, 4.14, 29.2], [6.02, 4.13, 25.98], [5.1, 1.36, 25.92], [5.08, 1.34, 22.92], [6.03, 4.12, 22.8], [6.13, 4.11, 19.61], [5.02, 1.28, 19.85], [8.8, 3.21, 28.85], [0.47, 5.98, 29.2], [0.47, 5.98, 25.98], [8.79, 3.21, 25.92], [8.81, 3.22, 22.92], [0.49, 5.99, 22.8], [0.5, 6.09, 19.63], [8.87, 3.28, 19.86], [1.4, 8.76, 28.85], [2.32, 2.29, 29.2], [2.32, 2.28, 25.98], [1.4, 8.76, 25.92], [1.38, 8.77, 22.92], [2.32, 2.28, 22.82], [2.32, 2.28, 19.62], [1.32, 8.83, 19.86], [6.95, 6.91, 28.85], [7.87, 0.44, 29.2], [7.87, 0.43, 25.98], [6.95, 6.91, 25.92], [6.95, 6.9, 23.04], [7.86, 0.45, 22.79], [7.75, 0.45, 19.58], [6.94, 6.91, 20.19]], "relaxed_positions_A": [[2.31, 2.33, 6.8], [9.24, 0.01, 6.64], [0.0, 0.01, 9.93], [2.31, 2.32, 9.96], [2.31, 2.32, 13.17], [9.24, 9.25, 13.19], [0.1, 9.21, 16.33], [2.31, 2.31, 16.4], [2.31, 6.95, 6.8], [9.24, 4.64, 6.64], [0.0, 4.64, 9.93], [2.31, 6.95, 9.96], [2.32, 6.94, 13.21], [9.24, 4.63, 13.19], [9.21, 4.53, 16.33], [2.32, 6.93, 16.64], [6.94, 2.33, 6.8], [4.62, 0.01, 6.64], [4.63, 0.01, 9.93], [6.93, 2.32, 9.96], [6.94, 2.32, 13.21], [4.63, 9.25, 13.19], [4.66, 0.09, 16.34], [6.94, 2.31, 16.64], [6.94, 6.95, 6.8], [4.62, 4.64, 6.64], [4.63, 4.64, 9.93], [6.93, 6.95, 9.96], [6.94, 6.94, 13.22], [4.63, 4.63, 13.19], [4.54, 4.66, 16.34], [6.94, 6.94, 16.66], [3.24, 5.07, 28.86], [4.17, 7.84, 29.21], [4.17, 7.84, 25.99], [3.24, 5.06, 25.94], [3.26, 5.06, 22.83], [4.16, 7.83, 22.84], [4.12, 7.73, 19.69], [3.32, 4.98, 19.74], [5.09, 1.37, 28.86], [6.02, 4.14, 29.21], [6.02, 4.14, 25.99], [5.09, 1.36, 25.94], [5.09, 1.35, 22.83], [6.02, 4.13, 22.85], [6.12, 4.08, 19.7], [5.02, 1.29, 19.74], [8.79, 3.22, 28.86], [0.47, 5.99, 29.21], [0.47, 5.99, 25.99], [8.79, 3.21, 25.94], [8.8, 3.22, 22.84], [0.48, 5.99, 22.85], [0.53, 6.09, 19.7], [8.87, 3.28, 19.75], [1.4, 8.76, 28.86], [2.32, 2.29, 29.21], [2.32, 2.29, 25.99], [1.39, 8.76, 25.94], [1.38, 8.77, 22.84], [2.32, 2.29, 22.85], [2.32, 2.29, 19.64], [1.33, 8.84, 19.75], [6.94, 6.91, 28.86], [7.87, 0.44, 29.21], [7.87, 0.44, 25.99], [6.94, 6.91, 25.94], [6.94, 6.91, 23.01], [7.87, 0.44, 22.84], [7.76, 0.49, 19.69], [6.95, 6.91, 20.13]], "largest_force_eV_per_A": 0.041}, "notes_on_the_results": {"warnings": ["LaSb has few states at its Fermi level, which its faces, strain or doping can therefore move, and it's calculated without spin–orbit coupling. On this k-mesh its slab shows a gap of 0.19 eV, within which that level is unsure, and the standard errors allow half of it."]}, "run_times": ["structure search with the learned potential PET-MAD and D3 (72 atoms): 95 s on 16 vCPUs (Intel Xeon).", "r²SCAN+rVV10 relaxation of a slab in our DFT code, 3 runs (32 to 72 atoms): 31 to 161 s each on 16 vCPUs (AMD EPYC, Intel Xeon).", "r²SCAN+rVV10 single point of a slab in our DFT code, 3 runs (32 to 72 atoms): 103 to 355 s each on 16 vCPUs (AMD EPYC, Intel Xeon)."]}